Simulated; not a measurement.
{"formula": "Ba2Y(CO3)2F3", "space_group": "Pbcn", "property": "point defect", "of": {"defect": "interstitial H"}, "method": {"name": "HSE06 supercell at one k-point, with the atoms held where r²SCAN left them after a search in PBEsol, and corrected for its size", "program": "VASP 6.6.1, with our DFT code for the band gap and the permittivities, and pydefect 0.10.1 for the correction", "known_error": "Hydrogen's levels were 0.09 eV from measured ones on average in eight semiconductors, though in wide gaps it came out deep where a shallow state is also seen."}, "notes": ["Charges from +1 to −1 were calculated, in a supercell of 112 atoms whose images lie 11.7 Å apart. There, at one mean-value k-point, away from Γ, VASP relaxed 13 defect structures with PBEsol, and then, with r²SCAN, the best at each charge that the defect held. A relaxation stops, often at its first step in the second functional, once it is predicted to gain under 4 meV more in the first or 8 meV in the second, and that gain is counted. One that runs out of steps may have up to 50 meV left. The size correction (after Kumagai and Oba) uses a static permittivity of 7.8 to 9.8 by axis.", "Only its likeliest places were calculated, so a lower one may have been missed. Only the nearest neighbours are listed, so longer bonds may be left out.", "The remaining notes are on the crystal's structure and ground state.", "The gap in r²SCAN is typically 20 to 30% too narrow, by our tests."], "caution": "Some of these results are doubtful; see the notes after them.", "structure": {"cell": {"a": 9.467, "b": 6.96, "c": 11.805}, "sites": [["Ba", "8d", 0.1203, 0.2382, 0.0711], ["Y", "4c", 0, 0.7726, 0.25], ["C", "8d", 0.1943, 0.4795, 0.3204], ["O", "8d", 0.0894, 0.4797, 0.8862], ["O", "8d", 0.1876, 0.4562, 0.7176], ["O", "8d", 0.202, 0.1197, 0.8552], ["F", "4c", 0, 0.1003, 0.25], ["F", "8d", 0.0941, 0.1504, 0.578]], "relaxed_in": "r²SCAN", "starting_structure": "a measured one from the Crystallography Open Database"}, "values": {"host_band_gap_eV": 7.36, "stable_charges": [1, -1], "transition_levels": [{"charges": "+1/-1", "above_valence_band_eV": 3.87, "below_conduction_band_eV": 3.49}]}, "ground_state": {"method": "r²SCAN", "program": "our DFT code", "energy_above_hull_meV_per_atom": 0, "magnetic_order": "none"}, "notes_on_the_results": {"notes": ["VASP then ran HSE06 on three of the defect's structures and on the perfect cell, with the atoms held. Those are the states that were stable in r²SCAN or might become so, and the hybrid hasn't tested any other charge. The valence-band top is the perfect cell's highest level, moved by r²SCAN's step from its k-point to the true top, and the gap of 7.4 eV is HSE06's by our DFT code.", "As the Fermi level rises through the gap, the defect's charge goes from +1 to −1. (+1/−1) lies 3.87 eV above the valence-band top and 3.49 eV below the conduction-band bottom. It takes more than one electron at once (negative U), and there the charge 0 lies 1.68 eV higher.", "Counting from the valence-band top, the study from r²SCAN's energies, in the same gap, has (+1/−1) at 3.75 eV.", "At a charge of +1, it has 1 O at 1.02 Å. At a charge of −1, it has 1 C at 1.11 Å.", "HSE06 often makes so wide a gap too narrow, by a few tenths of an eV or, in the widest, by over 2 eV, so levels may lie further from one edge or both than is given, and one just inside the true gap may be missed."]}, "run_times": {"this_property": ["Our DFT code, r²SCAN single point (56 atoms, 12 k-points): 17 s on 4 vCPUs (AMD EPYC 9R45).", "Our DFT code, HSE06 single point with band energies (56 atoms, 8 k-points, bands at 5 k-points): 6.5 min on 32 vCPUs (AMD EPYC).", "Our DFT code, r²SCAN single point with band energies (56 atoms, 45 k-points, bands at 4 k-points): 25 s on 16 vCPUs (AMD EPYC).", "Our DFT code, r²SCAN DFPT Γ-point phonons, permittivity and Born charges with their ground state (56 atoms, 12 k-points, further k-points of its own for the field's response): 4.3 min on 16 vCPUs (AMD EPYC).", "pydefect, finite-size charge corrections, 18 runs: 2 to 5 s each on 4 vCPUs (AMD EPYC), summing to 47 s.", "Its runs, timed or not, include those on the perfect crystal, and the semilocal search for the defect's structures."]}}